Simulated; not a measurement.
{"material": "amorphous Hf₆₈Ti₁₇Si₁₅ oxide", "family": "amorphous high-κ oxides", "design": {"base": "Hf", "second": "Ti", "second_percent": 17, "third": "Si", "third_percent": 15, "fourth": null, "fourth_percent": 0, "nitrogen": 0}, "nominal_atomic_percent": {"Hf": 22.67, "O": 66.67, "Si": 5.0, "Ti": 5.67}, "method": "One cell of this glass, which learned potentials quenched from the melt and DFT then relaxed. One cell's values scatter about the glass's. Springs kept the hot anions from pairing. So fast a quench leaves more disorder than a real glass has, and the composition may really crystallise or unmix. VASP then calculated the cells in r²SCAN+rVV10 at one k-point, without spin. A cell counts as relaxed if no force is over 0.15 eV/Å. A learned potential proposes how the ions follow a strain or a field, and directions in which it slides are pinned. That can leave one cell's modulus a fifth too high. The moduli are Voigt's averages, an upper bound. Neighbours are counted within 1.32 times the cation's usual distance to its three nearest anions, and their means are over the cations. The mean bond length averages each kind of bond's median. The formation energy is from the elements' crystals and molecules, whose runs had their own cutoff and k-meshes, with no correction. The electrons' responses are plain r²SCAN's. The spectrum is of independent electrons on a finer mesh, with the empty bands raised by HSE06's shift. Tauc's line is fitted where α is 30,000 to 200,000 per cm, and no gap is given where it ends well below the cells' lowest transitions. The index is at 633 nm, from ε∞ in a finite field, with that spectrum's dispersion.", "check_against_measurements": {"summary": "Against measurements on dense films and bulk glasses of oxides and oxynitrides, this method's mean error, and its root-mean-square error in a change, were: density 1% low and 5% (45 cases); Young's modulus 18% low and 21% (29 cases); index 1% high and 3% (34 cases); dielectric constant κ 3% low and 37% (76 cases); Tauc gap 13% low and 23% (31 cases, and 1 with no value). Over amorphous materials of all sorts, they were 1% high and 2% for 50 bond lengths, and 1% high and 13% for 53 coordination numbers. No formation energy or thermal conductivity was compared.", "properties": {"density": {"bar": "met", "least_change_taken_as_resolved": "12%"}, "Young's modulus": {"bar": "missed, with an error in a change of 21% (23% among films), against a bar of 11% and 64% for predicting no change", "least_change_taken_as_resolved": "26%"}, "refractive index": {"bar": "missed, with an error in a change of 4.1% among films, against a bar of 3.5% and 19% for predicting no change", "least_change_taken_as_resolved": "7%"}, "dielectric constant κ": {"bar": "missed, with an error in a change of 37% (45% among films), against a bar of 15% and 90% for predicting no change", "least_change_taken_as_resolved": "57%"}, "Tauc gap": {"bar": "missed, with an error in a change of 23%, against a bar of 9% and 39% for predicting no change", "least_change_taken_as_resolved": "26%"}, "mean bond length": {"bar": "missed, with an error in a change of 2.7% among films, against a bar of 2% and 22% for predicting no change", "least_change_taken_as_resolved": "4%"}, "mean coordination number": {"bar": "missed, with an error in a change of 13% (15% among films), against a bar of 10% and 69% for predicting no change", "least_change_taken_as_resolved": "17%"}}}, "atoms_in_the_cell": {"Hf": 23, "O": 68, "Si": 5, "Ti": 6}, "density_g_per_cm3": 7.984, "youngs_modulus_gpa": 149.758, "mean_coordination": 6.118, "mean_bond_length_angstrom": 2.036, "formation_energy_ev_per_atom": -3.531, "static_dielectric_constant": 22.266, "refractive_index": 2.118, "tauc_gap_ev": 4.116, "bulk_modulus_gpa": 128.326, "shear_modulus_gpa": 57.356, "electronic_dielectric_constant": 4.339, "hse06_gap_between_levels_at_gamma_ev": 4.251, "failures": [], "structure_from_the_learned_potential": {"cubic_cell_side_angstrom": 10.564, "positions_angstrom": {"Hf": [[2.087, 3.14, 6.072], [0.87, 6.522, 1.18], [8.678, 2.454, 1.586], [2.379, 3.007, 1.885], [10.164, 4.37, 3.802], [5.422, 4.329, 8.239], [8.876, 7.93, 4.709], [0.299, 1.986, 9.239], [2.412, 5.465, 8.973], [5.857, 7.304, 4.081], [9.235, 4.881, 9.301], [4.73, 6.224, 0.968], [2.916, 5.791, 3.692], [3.401, 1.921, 9.498], [8.054, 5.178, 6.321], [6.791, 1.253, 9.358], [9.227, 1.873, 6.473], [8.861, 9.795, 1.591], [1.965, 9.461, 2.208], [6.551, 0.474, 3.541], [0.331, 0.977, 3.646], [9.027, 9.227, 8.579], [6.56, 9.073, 6.602]], "O": [[7.52, 2.148, 7.659], [0.529, 5.611, 9.916], [7.011, 9.085, 4.519], [5.143, 2.184, 8.203], [5.491, 8.252, 10.497], [5.473, 2.462, 4.671], [5.3, 8.094, 7.911], [8.821, 0.978, 3.019], [4.913, 0.294, 9.823], [9.806, 6.038, 2.253], [9.726, 5.895, 7.447], [3.979, 3.731, 6.558], [9.152, 8.831, 10.492], [4.647, 10.492, 3.706], [2.87, 6.326, 0.225], [8.776, 3.581, 5.334], [3.643, 9.615, 1.219], [1.719, 2.805, 0.014], [0.276, 7.912, 5.635], [1.208, 8.491, 0.347], [5.681, 5.986, 9.661], [9.642, 0.667, 8.303], [8.366, 4.191, 2.626], [1.18, 5.065, 4.934], [4.084, 5.923, 7.762], [0.563, 9.123, 8.283], [7.528, 1.03, 5.457], [9.545, 3.163, 10.398], [2.73, 9.344, 6.652], [6.355, 5.132, 1.611], [8.373, 5.76, 0.281], [7.151, 10.128, 8.337], [4.402, 7.17, 2.693], [9.608, 8.849, 3.195], [9.364, 5.977, 4.877], [6.209, 4.116, 6.251], [1.502, 4.637, 7.367], [2.891, 1.322, 5.623], [1.836, 7.471, 2.714], [6.371, 3.146, 10.265], [5.288, 0.172, 6.37], [7.066, 6.877, 5.751], [2.164, 1.277, 2.794], [4.786, 8.336, 5.505], [10.371, 0.294, 5.645], [8.192, 0.932, 0.258], [4.983, 5.424, 4.446], [7.53, 6.887, 2.947], [1.859, 7.056, 7.761], [4.065, 2.211, 0.929], [0.298, 10.527, 1.782], [7.488, 4.809, 8.248], [6.616, 2.183, 2.238], [3.198, 8.888, 9.301], [3.747, 3.962, 9.401], [1.507, 4.878, 2.388], [1.976, 2.159, 7.992], [2.802, 6.767, 5.442], [1.748, 9.833, 4.289], [0.411, 2.602, 4.967], [0.004, 2.758, 2.448], [7.651, 7.61, 8.683], [3.984, 4.518, 1.85], [1.742, 0.365, 9.809], [8.636, 8.887, 6.545], [3.241, 3.744, 4.257], [6.935, 9.86, 2.049], [9.998, 3.188, 7.859]], "Si": [[8.089, 5.685, 1.899], [4.79, 3.916, 5.12], [6.149, 7.459, 9.156], [4.334, 9.44, 10.365], [1.617, 9.32, 9.531]], "Ti": [[5.56, 3.329, 1.318], [3.698, 10.394, 5.243], [0.989, 9.477, 6.089], [3.581, 7.523, 6.895], [0.768, 6.155, 6.462], [6.111, 1.875, 6.365]]}}, "structure_relaxed_by_dft": {"cubic_cell_side_angstrom": 10.534, "positions_angstrom": {"Hf": [[2.066, 3.125, 6.061], [0.861, 6.534, 1.172], [8.654, 2.453, 1.579], [2.348, 2.987, 1.91], [10.142, 4.372, 3.779], [5.403, 4.318, 8.204], [8.853, 7.916, 4.688], [0.302, 1.986, 9.227], [2.396, 5.431, 8.982], [5.825, 7.324, 4.057], [9.196, 4.882, 9.267], [4.715, 6.203, 0.97], [2.883, 5.812, 3.68], [3.406, 1.916, 9.478], [8.016, 5.172, 6.28], [6.796, 1.241, 9.327], [9.207, 1.869, 6.461], [8.823, 9.754, 1.557], [1.964, 9.486, 2.182], [6.548, 0.469, 3.517], [0.287, 0.938, 3.632], [9.027, 9.178, 8.554], [6.554, 9.061, 6.579]], "O": [[7.494, 2.154, 7.633], [0.509, 5.607, 9.895], [7.005, 9.081, 4.503], [5.132, 2.177, 8.167], [5.52, 8.227, 10.472], [5.451, 2.447, 4.636], [5.321, 8.053, 7.89], [8.767, 0.97, 3.01], [4.932, 0.305, 9.802], [9.766, 6.047, 2.248], [9.695, 5.875, 7.405], [3.956, 3.728, 6.519], [9.168, 8.742, 10.467], [4.643, 10.428, 3.707], [2.85, 6.311, 0.248], [8.754, 3.563, 5.324], [3.663, 9.582, 1.218], [1.71, 2.831, 0.015], [0.274, 7.874, 5.624], [1.242, 8.49, 0.346], [5.657, 5.954, 9.639], [9.599, 0.667, 8.295], [8.346, 4.182, 2.62], [1.168, 5.057, 4.935], [4.071, 5.897, 7.747], [0.584, 9.122, 8.26], [7.507, 1.012, 5.451], [9.502, 3.168, 10.368], [2.723, 9.317, 6.643], [6.325, 5.103, 1.633], [8.32, 5.747, 0.277], [7.147, 10.072, 8.336], [4.369, 7.161, 2.677], [9.603, 8.905, 3.219], [9.299, 5.955, 4.827], [6.187, 4.102, 6.202], [1.499, 4.623, 7.365], [2.85, 1.298, 5.607], [1.825, 7.469, 2.718], [6.353, 3.12, 10.241], [5.27, 0.179, 6.377], [7.033, 6.882, 5.721], [2.147, 1.201, 2.756], [4.765, 8.332, 5.503], [10.329, 0.291, 5.639], [8.201, 0.909, 0.257], [4.946, 5.427, 4.412], [7.497, 6.905, 2.921], [1.856, 7.042, 7.795], [4.033, 2.182, 0.947], [0.266, 10.519, 1.728], [7.456, 4.791, 8.21], [6.601, 2.168, 2.218], [3.232, 8.866, 9.258], [3.755, 3.947, 9.394], [1.474, 4.871, 2.392], [1.976, 2.161, 7.975], [2.794, 6.741, 5.463], [1.711, 9.785, 4.274], [0.407, 2.585, 4.935], [0.014, 2.732, 2.432], [7.675, 7.544, 8.667], [3.951, 4.501, 1.825], [1.782, 0.379, 9.789], [8.619, 8.851, 6.534], [3.208, 3.715, 4.213], [6.889, 9.819, 2.014], [9.979, 3.187, 7.845]], "Si": [[8.05, 5.679, 1.896], [4.759, 3.909, 5.07], [6.17, 7.416, 9.138], [4.365, 9.415, 10.341], [1.649, 9.303, 9.496]], "Ti": [[5.522, 3.303, 1.316], [3.701, 10.352, 5.243], [0.992, 9.449, 6.051], [3.586, 7.504, 6.915], [0.787, 6.142, 6.467], [6.088, 1.876, 6.341]]}}, "run_times": ["melt and quench on the learned potential PET-MAD-S 1.6 (with VASP's single points, to correct its pressure), 6 runs (99 to 102 atoms): 4,609 to 5,440 s each on 4 vCPUs (AMD EPYC, Intel Xeon).", "r²SCAN+rVV10 relaxation in VASP, 6 runs (99 to 102 atoms): 192 to 1,218 s each on 16 vCPUs (AMD EPYC, Intel Xeon).", "r²SCAN response to a field in VASP, 4 runs (99 to 102 atoms): 897 to 1,732 s each on 16 vCPUs (AMD EPYC, Intel Xeon).", "r²SCAN+rVV10 force constants in VASP, 4 runs (99 to 102 atoms): 402 to 1,192 s each on 16 vCPUs (AMD EPYC, Intel Xeon).", "r²SCAN+rVV10 elastic constants in VASP, 6 runs (99 to 102 atoms): 1,011 to 2,138 s each on 16 vCPUs (AMD EPYC, Intel Xeon).", "HSE06 levels in VASP, 4 runs (99 to 102 atoms): 97 to 236 s each on 16 vCPUs (AMD EPYC, Intel Xeon).", "r²SCAN optical spectrum in VASP, 4 runs (99 to 102 atoms): 357 to 959 s each on 16 vCPUs (AMD EPYC, Intel Xeon)."]}